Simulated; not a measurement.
{"what": "the Hf 4f and O 1s XPS lines at a defect", "defect": "a vacancy of O", "place": "2.5 Å into the monoclinic HfO₂ from interface 1, monoclinic HfO₂(001) under amorphous SiO₂", "stack": "monoclinic HfO₂(001) on amorphous SiO₂", "series": ["XPS lines: the O vacancy in a stack of monoclinic HfO₂(001) on amorphous SiO₂, by its depth at interface 1, monoclinic HfO₂(001) under amorphous SiO₂"], "model": "The clean cell has 267 atoms and is 11.5 × 11.6 Å in the plane. It repeats 13 Å of monoclinic HfO₂ and 14 Å of amorphous SiO₂, with no vacuum. The periodic stack has 13 Å of monoclinic HfO₂(001), at its own lattice, and 14 Å of amorphous SiO₂, with two abrupt interfaces and no hydrogen. The glass was melted and quenched between the crystal's faces, with springs to keep the crystal whole, on the learned potential NEP89, and then annealed on the learned potential PET-MAD, while a restraint kept the layers from polarising along the normal. This one was chosen from 8 that r²SCAN relaxed, by their energies, gaps, built-in fields and odd coordinations. r²SCAN aged it by keeping whichever of 377 local disturbances lowered it, and relaxed its atoms and its period. It is one model of many possible local structures.", "method": "XPS binding energies by ΔSCF in VASP 6.6.1, with plane waves to 420 eV and PAW potentials, in the screened hybrid HSE06, the meta-GGA r²SCAN and the GGA PBEsol, each self-consistent. A binding energy is the total energy with one core electron taken from one atom, less the ground state's, with the atoms held. The valence electrons relax about the hole. The hole is spherical and has no spin, and the other core electrons are frozen, so there are no multiplets, spin–orbit splittings, satellites or widths. The structures were relaxed beforehand in our DFT code's HSE06. The runs have the one k-point (¼, ¼, ¼). The electron leaves the cell, and the hole's periodic images are removed by this study's own solution of Komsa and Pasquarello's model, with the layers' calculated optical permittivities. That leaves a lone hole at its nearest interface, with the thick layer on each side going on for ever, and with any layer of under 8.5 Å between them as it is. No layer has free carriers. The defect has the lowest form that a search found near its site, from starts that were built by rule or proposed by learned potentials. It's named as it was built, and its bonds show what it became. Only a few of the added and near atoms have a hole. Most near ones were picked for a bond to an added atom or for the largest change of their potential in our DFT code, so they aren't typical. Each charge has the spin that a search for lower electronic states found in our DFT code, and keeps it with the hole. Of the charges that stayed at the defect, those given are up to three that HSE06 has lowest as the Fermi level crosses the gap of monoclinic HfO₂, with the one at its top, and the neutral one of a bare O vacancy. None under −4 was tried, and those over +4 only for some impurities and added protons. The defect's own images are removed by that model too, with static permittivities, and its cell is lined up with the clean stack at the far atoms. The PAW files are Hf_sv_GW, O and Si_GW. VASP's warning from BRMIX comes once, as a charged cell's run starts from neutral atoms' densities, and is harmless there. Where mixing didn't settle, a run went on by direct minimisation, and any error from FEXCP is that first try's.", "known_errors": "Against measurements, this study's HSE06 values (r²SCAN's at metals) were off on average by 0.32 eV (28.4%) in 55 shifts of atoms at interfaces or defects (with the right sign in 50 of the 51 of 0.3 eV or more), 0.33 eV (12.1%) in 16 shifts between layers (with the right sign in 16 of the 16 of 0.3 eV or more) and 0.42 eV (42% of a typical shift of 1 eV) in 38 lines counted from another element's or from a metal's Fermi level. Our marks are 25% with nine right signs in ten for each of the first two groups, and 0.5 eV for the third. By those, the first misses. Without GeO₂'s values, whose miss led us to change Ge's PAW file, the first group was 0.29 eV (26.6%) off, and the first misses. 49 more measured values have no calculated one. A measured peak's assignment to a bonding is itself often inferred, and some were measured on another shell, as Ga's and Ge's 3d. Of the shifts in the first two groups, O's 12 were 0.50 eV (32.1%) off. As a test of the frozen core, HSE06's shifts between gas molecules were set against all-electron ΔSCF in PySCF: Hf 4f was, on average over 3 shifts, 0.29 eV (21%) too large; O 1s was, on average over 15 shifts, 0.02 eV (1%) off. In r²SCAN, a cell of twice the area moved six shifts in three clean stacks by up to 0.04 eV (4% of a shift of 1 eV), and a 4 × 4 mesh of k-points by up to 0.01. A shift between two layers includes this model's interface dipole. Its error can only be judged from the band offsets, which have the functional's own error too. In our DFT code's HSE06 its barrier for holes from monoclinic HfO₂ into amorphous SiO₂, as a mean over its interfaces, is 0.44 eV (43%) under the median of 2 laboratories' measurements. Over this study's defects the size checks average 0.02, 0.03 and 0.07 eV at charges 0, ±1 and ±2 (about 9, 3 and 6% of the initial-state changes), though far-reaching forms have none. At ±3 and ±4, where few have one, the correction for the defect's images averages 0.4 eV (25%). No higher charge has one, so those are the least sure. ", "notes": ["In HSE06, r²SCAN and PBEsol the hole on Hf33 in charge −1 moves the unpaired electrons among the defect's atoms, which is counted in its screening, though sudden photoemission need not do that.", "An unpaired electron splits the lines of the atoms that it lies on, and the values are of the mean."], "conventions": "A shift is positive where the binding energy is higher, and counts from a layer's mean line in the clean stack: Hf 4f and O 1s from that of the monoclinic HfO₂. A mean line is that of the layer's regular inner atoms, with their mean initial state and the mean screening of up to three of them. A shift's initial-state part is that of the core's Kohn–Sham level in the ground state, and its final-state part is the rest, which comes from how the hole is screened. Each binding energy is calculated as a difference from the same line in a gas, and put on an absolute scale by the measured O 1s at 539.9 eV in H₂O (as given in Huang, J. Chem. Theory Comput., 20, 7990, 2024). A shift uses no measured value. The valence edge of monoclinic HfO₂ is its bulk's, at the layer's middle in the clean stack, in each functional's own bands, and a crystal's includes spin–orbit coupling. Its distance from this cell's last filled level is our DFT code's, with r²SCAN's for PBEsol. A measurement from the Fermi level is higher by that level's height over the edge. An IAO charge is an atom's charge in our DFT code's intrinsic atomic orbitals, in HSE06, without the hole. Atoms keep their numbers in the clean stack. A depth counts from the plane that divides two layers, which an interface's own atoms can lie on either side of. Interface 1 is monoclinic HfO₂(001) under amorphous SiO₂. Interface 2 is monoclinic HfO₂(001) over amorphous SiO₂. Added atoms follow the last. A change is an atom's binding energy with the defect, less its own in the clean stack. Places in Å count from the defect's centre, with z across the layers. A size check is what a cell of twice the area, relaxed again, would add to a line's initial-state part, going by the potential at that atom in our DFT code's HSE06. The values don't include it.", "mean_lines_of_the_clean_stack": [{"line": "Hf 4f", "layer": "monoclinic HfO₂", "inner_atoms": 30, "of_which_a_hole_counts_in_the_mean": 3, "shift_eV": "the zero", "Hf 4f binding energy from the valence edge of monoclinic HfO₂, less that of gaseous HfF₄ from the vacuum, eV": {"HSE06": -11.63, "r²SCAN": -10.85, "PBEsol": -10.58}, "standard_deviation_of_their_initial_state_shifts_in_PBEsol_eV": 0.09, "slope_of_the_layer's_initial_state_shifts_along_z_in_PBEsol_eV_per_nm": 0.04, "part of the line that is screening by the other layers, in the continuum model, eV": 0.05}, {"line": "O 1s", "layer": "monoclinic HfO₂", "inner_atoms": 50, "of_which_a_hole_counts_in_the_mean": 3, "shift_eV": "the zero", "O 1s binding energy from the valence edge of monoclinic HfO₂, eV": {"HSE06": 527.41, "r²SCAN": 528.12, "PBEsol": 528.53}, "standard_deviation_of_their_initial_state_shifts_in_PBEsol_eV": 0.21, "slope_of_the_layer's_initial_state_shifts_along_z_in_PBEsol_eV_per_nm": 0.04, "part of the line that is screening by the other layers, in the continuum model, eV": 0.05}, {"line": "O 1s", "layer": "amorphous SiO₂", "inner_atoms": 38, "of_which_a_hole_counts_in_the_mean": 3, "shift_eV": {"HSE06": 1.82, "r²SCAN": 1.88, "PBEsol": 1.8}, "O 1s binding energy from the valence edge of monoclinic HfO₂, eV": {"HSE06": 529.23, "r²SCAN": 530.0, "PBEsol": 530.33}, "standard_deviation_of_their_initial_state_shifts_in_PBEsol_eV": 0.17, "slope_of_the_layer's_initial_state_shifts_along_z_in_PBEsol_eV_per_nm": 0.07, "part of the line that is screening by the other layers, in the continuum model, eV": -0.1}], "the_same_atoms_in_the_clean_stack": [{"atom": "Hf49", "place": "1.1 Å into the monoclinic HfO₂ from interface 1", "bonds_angstrom": {"O191": 1.921, "O124": 2.015, "O114": 2.039, "O141": 2.081, "O244": 2.25, "O108": 2.363}, "iao_charge": 1.58, "Hf 4f shift, eV": {"HSE06": -0.09, "r²SCAN": -0.11, "PBEsol": -0.09}, "parts_of_PBEsol's_shift_eV": {"initial_state": -0.24, "final_state": 0.15}}, {"atom": "O146", "place": "1.2 Å into the amorphous SiO₂ from interface 1", "bonds_angstrom": {"Si184": 1.63, "Si161": 1.665}, "bond_angles_degrees": [117], "iao_charge": -0.93, "O 1s shift, eV": {"HSE06": 1.3, "r²SCAN": 1.35, "PBEsol": 1.23}, "parts_of_PBEsol's_shift_eV": {"initial_state": 0.02, "final_state": 1.21}}, {"atom": "Hf33", "place": "4.1 Å into the monoclinic HfO₂ from interface 1", "bonds_angstrom": {"O92": 2.031, "O89": 2.05, "O52": 2.139, "O79": 2.174, "O114": 2.185, "O108": 2.188, "O70": 2.208}, "iao_charge": 1.54, "Hf 4f shift, eV": {"HSE06": -0.04, "r²SCAN": -0.03, "PBEsol": -0.03}, "parts_of_PBEsol's_shift_eV": {"initial_state": -0.06, "final_state": 0.03}}, {"atom": "O92", "place": "3.3 Å into the monoclinic HfO₂ from interface 1", "bonds_angstrom": {"Hf33": 2.031, "Hf36": 2.042, "Hf42": 2.113}, "bond_angles_degrees": [104, 112, 144], "iao_charge": -0.74, "O 1s shift, eV": {"HSE06": -0.27, "r²SCAN": -0.25, "PBEsol": -0.24}, "parts_of_PBEsol's_shift_eV": {"initial_state": -0.32, "final_state": 0.08}}], "with_the_defect": [{"charge": "+2", "net_spin_moment_mu_B": 0, "Fermi levels at which our DFT code's HSE06 has it lowest of the charges that stayed at the defect, in eV over the valence edge of monoclinic HfO₂ where that layer comes nearest, in a gap of 5.68 eV": [0.0, 3.52], "place": "2.5 Å into the monoclinic HfO₂ from interface 1", "new_bonds_angstrom": {"Hf49–O146": 2.79}, "broken_bonds_angstrom": {"Hf43–O108": 3.3}, "atoms_with_a_hole": [{"atom": "Hf49", "which": "2.4 Å from the defect's centre", "place": "0.9 Å into the monoclinic HfO₂ from interface 1", "bonds_angstrom": {"O191": 1.901, "O124": 1.971, "O108": 2.008, "O141": 2.097, "O244": 2.294, "O146": 2.793}, "iao_charge": 1.6, "Hf 4f shift, eV": {"HSE06": 0.76, "r²SCAN": 0.71, "PBEsol": 0.67}, "parts_of_PBEsol's_shift_eV": {"initial_state": 0.51, "final_state": 0.16}, "change_eV": {"HSE06": 0.85, "r²SCAN": 0.82, "PBEsol": 0.76}, "parts_of_PBEsol's_change_eV": {"initial_state": 0.74, "final_state": 0.02}, "size_check_eV": -0.02}, {"atom": "O146", "which": "5.0 Å from the defect's centre", "place": "1.1 Å into the amorphous SiO₂ from interface 1", "bonds_angstrom": {"Si184": 1.668, "Si161": 1.705, "Hf49": 2.793}, "bond_angles_degrees": [113, 121, 122], "iao_charge": -0.92, "O 1s shift, eV": {"HSE06": 2.21, "r²SCAN": 2.24, "PBEsol": 2.07}, "parts_of_PBEsol's_shift_eV": {"initial_state": 1.05, "final_state": 1.02}, "change_eV": {"HSE06": 0.91, "r²SCAN": 0.89, "PBEsol": 0.83}, "parts_of_PBEsol's_change_eV": {"initial_state": 1.03, "final_state": -0.2}, "size_check_eV": -0.02}, {"atom": "Hf33", "which": "2.3 Å from the defect's centre", "place": "4.2 Å into the monoclinic HfO₂ from interface 1", "bonds_angstrom": {"O89": 1.999, "O92": 2.025, "O52": 2.064, "O108": 2.084, "O79": 2.129, "O70": 2.141}, "iao_charge": 1.51, "Hf 4f shift, eV": {"HSE06": 0.28, "r²SCAN": 0.27, "PBEsol": 0.24}, "parts_of_PBEsol's_shift_eV": {"initial_state": 0.17, "final_state": 0.07}, "change_eV": {"HSE06": 0.32, "r²SCAN": 0.3, "PBEsol": 0.27}, "parts_of_PBEsol's_change_eV": {"initial_state": 0.23, "final_state": 0.04}, "size_check_eV": 0.0}, {"atom": "O92", "which": "2.2 Å from the defect's centre", "place": "3.1 Å into the monoclinic HfO₂ from interface 1", "bonds_angstrom": {"Hf33": 2.025, "Hf42": 2.028, "Hf36": 2.221}, "bond_angles_degrees": [100, 129, 131], "iao_charge": -0.77, "O 1s shift, eV": {"HSE06": 0.68, "r²SCAN": 0.67, "PBEsol": 0.61}, "parts_of_PBEsol's_shift_eV": {"initial_state": 0.56, "final_state": 0.05}, "change_eV": {"HSE06": 0.95, "r²SCAN": 0.92, "PBEsol": 0.84}, "parts_of_PBEsol's_change_eV": {"initial_state": 0.88, "final_state": -0.04}, "size_check_eV": 0.0}], "near_atoms_angstrom": {"O108": [-0.74, -1.6, -0.07], "O92": [2.06, -0.65, -0.6], "Hf33": [0.55, -1.43, -1.7], "Hf49": [-1.52, -0.89, 1.64], "Hf42": [2.09, 0.12, 1.28], "O244": [0.32, 0.23, 2.44], "O79": [-0.34, 0.35, -2.46], "O109": [1.44, 2.07, -0.26], "Hf38": [-0.39, 2.13, -1.33], "O191": [-2.0, 0.95, 1.65], "O97": [-2.33, 1.68, -0.92], "O121": [-0.74, 3.1, 0.47], "O124": [-3.18, -1.47, 0.75], "O241": [2.62, -1.48, 2.11], "O70": [-1.17, -2.22, -2.7], "O233": [2.21, 1.94, 2.41], "Hf48": [1.1, 3.42, 1.29], "O146": [-3.42, -0.56, 3.65]}, "PBEsol's initial-state changes of the near atoms' lines, with no hole, eV": {"O108 1s": 0.75, "O92 1s": 0.88, "Hf33 4f": 0.23, "Hf49 4f": 0.74, "Hf42 4f": 0.37, "O244 1s": 0.96, "O79 1s": 0.44, "O109 1s": 0.45, "Hf38 4f": 0.23, "O191 1s": 0.57, "O97 1s": 0.39, "O121 1s": 0.43, "O124 1s": 0.64, "O241 1s": 0.53, "O70 1s": 0.48, "O233 1s": 0.56, "Hf48 4f": 0.44}}, {"charge": "0", "net_spin_moment_mu_B": 0, "Fermi levels at which our DFT code's HSE06 has it lowest of the charges that stayed at the defect, in eV over the valence edge of monoclinic HfO₂ where that layer comes nearest, in a gap of 5.68 eV": [3.53, 5.08], "place": "2.5 Å into the monoclinic HfO₂ from interface 1", "atoms_with_a_hole": [{"atom": "Hf49", "which": "2.0 Å from the defect's centre", "place": "1.2 Å into the monoclinic HfO₂ from interface 1", "bonds_angstrom": {"O191": 1.93, "O124": 2.042, "O141": 2.089, "O244": 2.212, "O108": 2.28}, "iao_charge": 1.29, "Hf 4f shift, eV": {"HSE06": -0.78, "r²SCAN": -0.76, "PBEsol": -0.61}, "parts_of_PBEsol's_shift_eV": {"initial_state": -0.34, "final_state": -0.27}, "change_eV": {"HSE06": -0.68, "r²SCAN": -0.65, "PBEsol": -0.52}, "parts_of_PBEsol's_change_eV": {"initial_state": -0.1, "final_state": -0.42}, "size_check_eV": 0.0}, {"atom": "O146", "which": "5.2 Å from the defect's centre", "place": "1.2 Å into the amorphous SiO₂ from interface 1", "bonds_angstrom": {"Si184": 1.628, "Si161": 1.66}, "bond_angles_degrees": [118], "iao_charge": -0.93, "O 1s shift, eV": {"HSE06": 1.25, "r²SCAN": 1.3, "PBEsol": 1.19}, "parts_of_PBEsol's_shift_eV": {"initial_state": -0.02, "final_state": 1.21}, "change_eV": {"HSE06": -0.05, "r²SCAN": -0.05, "PBEsol": -0.04}, "parts_of_PBEsol's_change_eV": {"initial_state": -0.04, "final_state": 0.0}, "size_check_eV": 0.0}, {"atom": "Hf33", "which": "2.2 Å from the defect's centre", "place": "4.0 Å into the monoclinic HfO₂ from interface 1", "bonds_angstrom": {"O92": 2.009, "O89": 2.058, "O108": 2.137, "O79": 2.146, "O52": 2.172, "O70": 2.229}, "iao_charge": 1.34, "Hf 4f shift, eV": {"HSE06": -0.66, "r²SCAN": -0.65, "PBEsol": -0.56}, "parts_of_PBEsol's_shift_eV": {"initial_state": -0.28, "final_state": -0.28}, "change_eV": {"HSE06": -0.62, "r²SCAN": -0.62, "PBEsol": -0.53}, "parts_of_PBEsol's_change_eV": {"initial_state": -0.23, "final_state": -0.3}, "size_check_eV": 0.0}, {"atom": "O92", "which": "2.4 Å from the defect's centre", "place": "3.3 Å into the monoclinic HfO₂ from interface 1", "bonds_angstrom": {"Hf33": 2.009, "Hf36": 2.065, "Hf42": 2.093}, "bond_angles_degrees": [104, 112, 144], "iao_charge": -0.72, "O 1s shift, eV": {"HSE06": -0.24, "r²SCAN": -0.23, "PBEsol": -0.2}, "parts_of_PBEsol's_shift_eV": {"initial_state": -0.17, "final_state": -0.03}, "change_eV": {"HSE06": 0.03, "r²SCAN": 0.03, "PBEsol": 0.03}, "parts_of_PBEsol's_change_eV": {"initial_state": 0.14, "final_state": -0.11}, "size_check_eV": 0.0}], "near_atoms_angstrom": {"Hf49": [-1.22, -0.79, 1.34], "Hf33": [0.52, -1.42, -1.53], "Hf42": [1.92, 0.21, 1.11], "Hf38": [-0.33, 1.95, -1.23], "O92": [2.22, -0.66, -0.77], "O79": [-0.35, 0.28, -2.5], "O108": [-0.72, -2.46, -0.13], "O244": [0.3, 0.28, 2.54], "O109": [1.54, 2.14, -0.25], "O191": [-2.09, 0.88, 1.75], "O97": [-2.32, 1.6, -0.86], "O121": [-0.71, 2.99, 0.54], "O124": [-3.01, -1.41, 0.59], "O241": [2.4, -1.48, 1.88], "O141": [-1.1, -2.56, 2.46], "O70": [-1.15, -2.27, -2.74], "O233": [2.18, 1.99, 2.37], "O146": [-3.53, -0.4, 3.75]}, "PBEsol's initial-state changes of the near atoms' lines, with no hole, eV": {"Hf49 4f": -0.1, "Hf33 4f": -0.23, "Hf42 4f": -0.25, "Hf38 4f": -0.11, "O92 1s": 0.14, "O79 1s": 0.07, "O108 1s": 0.15, "O244 1s": 0.2, "O109 1s": 0.07, "O191 1s": -0.04, "O97 1s": 0.02, "O121 1s": -0.01, "O124 1s": -0.06, "O241 1s": -0.02, "O141 1s": 0.06, "O70 1s": -0.04, "O233 1s": -0.01}}, {"charge": "−1", "net_spin_moment_mu_B": 1, "hirshfeld_spins_in_dft's_HSE06": {"Hf33": 0.21, "Hf39": 0.1, "Hf42": 0.1, "Hf49": 0.32}, "Fermi levels at which our DFT code's HSE06 has it lowest of the charges that stayed at the defect, in eV over the valence edge of monoclinic HfO₂ where that layer comes nearest, in a gap of 5.68 eV": [5.1, 5.48], "place": "2.5 Å into the monoclinic HfO₂ from interface 1", "atoms_with_a_hole": [{"atom": "Hf49", "which": "1.9 Å from the defect's centre", "place": "1.3 Å into the monoclinic HfO₂ from interface 1", "bonds_angstrom": {"O191": 1.944, "O124": 2.064, "O141": 2.139, "O244": 2.223, "O108": 2.352}, "iao_charge": 1.14, "Hf 4f shift, eV": {"HSE06": -2.02, "r²SCAN": -1.9, "PBEsol": -1.57}, "parts_of_PBEsol's_shift_eV": {"initial_state": -0.98, "final_state": -0.59}, "change_eV": {"HSE06": -1.92, "r²SCAN": -1.79, "PBEsol": -1.48}, "parts_of_PBEsol's_change_eV": {"initial_state": -0.74, "final_state": -0.74}, "size_check_eV": 0.02}, {"atom": "O146", "which": "5.2 Å from the defect's centre", "place": "1.2 Å into the amorphous SiO₂ from interface 1", "bonds_angstrom": {"Si184": 1.623, "Si161": 1.656}, "bond_angles_degrees": [118], "iao_charge": -0.93, "O 1s shift, eV": {"HSE06": 1.02, "r²SCAN": 1.09, "PBEsol": 0.99}, "parts_of_PBEsol's_shift_eV": {"initial_state": -0.22, "final_state": 1.21}, "change_eV": {"HSE06": -0.27, "r²SCAN": -0.26, "PBEsol": -0.24}, "parts_of_PBEsol's_change_eV": {"initial_state": -0.24, "final_state": 0.0}, "size_check_eV": -0.03}, {"atom": "Hf33", "which": "2.1 Å from the defect's centre", "place": "4.0 Å into the monoclinic HfO₂ from interface 1", "bonds_angstrom": {"O92": 2.021, "O89": 2.111, "O108": 2.149, "O79": 2.181, "O52": 2.236, "O70": 2.244}, "iao_charge": 1.2, "Hf 4f shift, eV": {"HSE06": -1.72, "r²SCAN": -1.61, "PBEsol": -1.38}, "parts_of_PBEsol's_shift_eV": {"initial_state": -0.77, "final_state": -0.61}, "change_eV": {"HSE06": -1.69, "r²SCAN": -1.58, "PBEsol": -1.35}, "parts_of_PBEsol's_change_eV": {"initial_state": -0.71, "final_state": -0.64}, "size_check_eV": 0.01}, {"atom": "O92", "which": "2.5 Å from the defect's centre", "place": "3.3 Å into the monoclinic HfO₂ from interface 1", "bonds_angstrom": {"Hf33": 2.021, "Hf36": 2.044, "Hf42": 2.092}, "bond_angles_degrees": [105, 109, 146], "iao_charge": -0.71, "O 1s shift, eV": {"HSE06": -0.61, "r²SCAN": -0.57, "PBEsol": -0.5}, "parts_of_PBEsol's_shift_eV": {"initial_state": -0.46, "final_state": -0.04}, "change_eV": {"HSE06": -0.34, "r²SCAN": -0.32, "PBEsol": -0.27}, "parts_of_PBEsol's_change_eV": {"initial_state": -0.14, "final_state": -0.13}, "size_check_eV": 0.01}], "near_atoms_angstrom": {"Hf49": [-1.18, -0.78, 1.26], "Hf33": [0.47, -1.39, -1.46], "Hf42": [1.92, 0.16, 1.12], "Hf38": [-0.34, 1.94, -1.23], "O92": [2.23, -0.67, -0.77], "O244": [0.3, 0.28, 2.53], "O79": [-0.35, 0.31, -2.56], "O109": [1.54, 2.14, -0.26], "O108": [-0.68, -2.61, -0.13], "O191": [-2.07, 0.89, 1.72], "O97": [-2.35, 1.65, -0.9], "O121": [-0.71, 2.99, 0.53], "O124": [-3.02, -1.43, 0.59], "O241": [2.5, -1.47, 1.95], "O141": [-1.1, -2.57, 2.42], "O70": [-1.16, -2.25, -2.75], "O233": [2.18, 1.98, 2.37], "O146": [-3.53, -0.4, 3.75]}, "PBEsol's initial-state changes of the near atoms' lines, with no hole, eV": {"Hf49 4f": -0.74, "Hf33 4f": -0.71, "Hf42 4f": -0.63, "Hf38 4f": -0.34, "O92 1s": -0.14, "O244 1s": -0.07, "O79 1s": -0.18, "O109 1s": -0.2, "O108 1s": -0.29, "O191 1s": -0.32, "O97 1s": -0.23, "O121 1s": -0.25, "O124 1s": -0.31, "O241 1s": -0.27, "O141 1s": -0.36, "O70 1s": -0.25, "O233 1s": -0.27}}, {"charge": "−2", "net_spin_moment_mu_B": 0, "Fermi levels at which our DFT code's HSE06 has it lowest of the charges that stayed at the defect, in eV over the valence edge of monoclinic HfO₂ where that layer comes nearest, in a gap of 5.68 eV": [5.5, 5.68], "place": "2.5 Å into the monoclinic HfO₂ from interface 1", "atoms_with_a_hole": [{"atom": "Hf49", "which": "1.8 Å from the defect's centre", "place": "1.3 Å into the monoclinic HfO₂ from interface 1", "bonds_angstrom": {"O191": 1.958, "O124": 2.062, "O141": 2.185, "O244": 2.24, "O108": 2.399}, "iao_charge": 1.03, "Hf 4f shift, eV": {"HSE06": -2.74, "r²SCAN": -2.59, "PBEsol": -2.24}, "parts_of_PBEsol's_shift_eV": {"initial_state": -1.61, "final_state": -0.63}, "change_eV": {"HSE06": -2.64, "r²SCAN": -2.48, "PBEsol": -2.15}, "parts_of_PBEsol's_change_eV": {"initial_state": -1.37, "final_state": -0.78}, "size_check_eV": 0.03}, {"atom": "O146", "which": "5.2 Å from the defect's centre", "place": "1.2 Å into the amorphous SiO₂ from interface 1", "bonds_angstrom": {"Si184": 1.62, "Si161": 1.653}, "bond_angles_degrees": [119], "iao_charge": -0.93, "O 1s shift, eV": {"HSE06": 0.82, "r²SCAN": 0.9, "PBEsol": 0.82}, "parts_of_PBEsol's_shift_eV": {"initial_state": -0.4, "final_state": 1.22}, "change_eV": {"HSE06": -0.47, "r²SCAN": -0.45, "PBEsol": -0.42}, "parts_of_PBEsol's_change_eV": {"initial_state": -0.43, "final_state": 0.01}, "size_check_eV": -0.05}, {"atom": "Hf33", "which": "2.0 Å from the defect's centre", "place": "3.9 Å into the monoclinic HfO₂ from interface 1", "bonds_angstrom": {"O92": 2.038, "O108": 2.145, "O89": 2.169, "O79": 2.216, "O70": 2.254, "O52": 2.306}, "iao_charge": 1.06, "Hf 4f shift, eV": {"HSE06": -2.42, "r²SCAN": -2.28, "PBEsol": -2.0}, "parts_of_PBEsol's_shift_eV": {"initial_state": -1.34, "final_state": -0.66}, "change_eV": {"HSE06": -2.38, "r²SCAN": -2.25, "PBEsol": -1.97}, "parts_of_PBEsol's_change_eV": {"initial_state": -1.28, "final_state": -0.69}, "size_check_eV": 0.02}, {"atom": "O92", "which": "2.5 Å from the defect's centre", "place": "3.3 Å into the monoclinic HfO₂ from interface 1", "bonds_angstrom": {"Hf36": 2.024, "Hf33": 2.038, "Hf42": 2.087}, "bond_angles_degrees": [105, 106, 149], "iao_charge": -0.7, "O 1s shift, eV": {"HSE06": -0.97, "r²SCAN": -0.9, "PBEsol": -0.8}, "parts_of_PBEsol's_shift_eV": {"initial_state": -0.75, "final_state": -0.05}, "change_eV": {"HSE06": -0.7, "r²SCAN": -0.65, "PBEsol": -0.56}, "parts_of_PBEsol's_change_eV": {"initial_state": -0.43, "final_state": -0.13}, "size_check_eV": 0.02}], "near_atoms_angstrom": {"Hf49": [-1.17, -0.77, 1.19], "Hf33": [0.43, -1.36, -1.41], "Hf42": [1.92, 0.12, 1.13], "Hf38": [-0.35, 1.92, -1.23], "O92": [2.24, -0.68, -0.77], "O244": [0.31, 0.26, 2.53], "O109": [1.53, 2.14, -0.27], "O79": [-0.35, 0.34, -2.6], "O108": [-0.63, -2.7, -0.12], "O191": [-2.06, 0.9, 1.71], "O97": [-2.37, 1.69, -0.93], "O121": [-0.72, 2.98, 0.53], "O124": [-3.04, -1.44, 0.62], "O241": [2.54, -1.48, 1.98], "O141": [-1.09, -2.58, 2.41], "O70": [-1.15, -2.23, -2.76], "Hf39": [-2.55, -2.55, -1.02], "O146": [-3.53, -0.41, 3.75]}, "PBEsol's initial-state changes of the near atoms' lines, with no hole, eV": {"Hf49 4f": -1.37, "Hf33 4f": -1.28, "Hf42 4f": -1.03, "Hf38 4f": -0.59, "O92 1s": -0.43, "O244 1s": -0.38, "O109 1s": -0.45, "O79 1s": -0.42, "O108 1s": -0.67, "O191 1s": -0.61, "O97 1s": -0.47, "O121 1s": -0.47, "O124 1s": -0.56, "O241 1s": -0.53, "O141 1s": -0.74, "O70 1s": -0.46, "Hf39 4f": -1.05}}], "agreement_of_the_functionals_on_the_changes": {"margin": 0.1, "all methods": {"on_each_atom's_sign": {"agree": 14, "disagree": 0, "too_close_to_tell": 2}, "on_each_pair's_order": {"agree": 111, "disagree": 0, "too_close_to_tell": 9}}, "r²SCAN against HSE06": {"on_each_atom's_sign": {"agree": 14, "disagree": 0, "too_close_to_tell": 2}, "on_each_pair's_order": {"agree": 112, "disagree": 0, "too_close_to_tell": 8}, "mean_difference": 0.035, "mean_absolute_difference_as_percent_of_the_mean_size": 5.1, "mean_absolute_difference_in_changes_between_atoms_as_percent_of_their_mean_size": 5.4}, "PBEsol against HSE06": {"on_each_atom's_sign": {"agree": 14, "disagree": 0, "too_close_to_tell": 2}, "on_each_pair's_order": {"agree": 111, "disagree": 0, "too_close_to_tell": 9}, "mean_difference": 0.119, "mean_absolute_difference_as_percent_of_the_mean_size": 17.3, "mean_absolute_difference_in_changes_between_atoms_as_percent_of_their_mean_size": 17.3}}, "median minutes for one hole on 32 CPUs, with each functional starting from the last one's orbitals": {"PBEsol": 8.3, "r²SCAN": 8.9, "HSE06": 43.2}, "run_times": ["single points of the ground state in VASP, in PBEsol, then r²SCAN, then HSE06, 5 runs (266 to 267 atoms): 3,863 to 15,137 s each on 32 vCPUs (AMD EPYC, Intel Xeon).", "single points with a core hole in VASP, in PBEsol, then r²SCAN, then HSE06, 29 runs (266 to 267 atoms): 2,801 to 10,335 s each on 32 vCPUs (AMD EPYC, Intel Xeon).", "single points with a core hole in VASP, in PBEsol, then r²SCAN, 3 runs (266 atoms): 1,195 to 2,487 s each on 32 vCPUs (AMD EPYC)."]}